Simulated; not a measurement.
{"formula": "Y3Al2Ge4", "space_group": "P-1", "property": "Bader charges", "method": {"name": "r²SCAN, with Bader's analysis of the density", "program": "our DFT code", "known_error": "In our tests on over 100 crystals, our DFT code's and VASP's mean charges of an element differed by 0.01 e in the median, and by about 0.3 e at most, in perchlorates, where our DFT code's match a calculation with all the electrons."}, "notes": ["Sites are numbered by element in the order of the structure's list, and are given only where an element's atoms differ by 0.05 e or more.", "A Bader charge is not an oxidation state: in a salt it's usually smaller, and in an alloy it also counts how the atoms share the space.", "Our own script averages the atoms' charges, and gives any maximum of the density on a bond between two like atoms of a non-metal or metalloid to those atoms.", "Electrons between the atoms, as in an electride, count as an atom's unless the density has a maximum there."], "caution": "The crystal's structure or ground state is in some doubt; see the notes after the results.", "structure": {"cell": {"a": 4.086, "b": 6.029, "c": 8.502, "alpha": 99.56, "beta": 102.69, "gamma": 108.73}, "sites": [["Y", "1a", 0, 0, 0], ["Y", "2i", 0.0766, 0.4563, 0.6982], ["Al", "2i", 0.3382, 0.0264, 0.6678], ["Ge", "2i", 0.3215, 0.2318, 0.4079], ["Ge", "2i", 0.3587, 0.6449, 0.0626]], "relaxed_in": "r²SCAN", "starting_structure": "a calculated one from the Alexandria database"}, "values": {"mean_charges_e": {"Y": 1.56, "Al": 1.32, "Ge": -1.83}, "charges_of_unlike_sites_e": {"Y1": 1.63, "Y2": 1.52, "Ge1": -2.13, "Ge2": -1.53}, "mean_basin_volumes_Å3": {"Y": 16.6, "Al": 11.1, "Ge": 28.8}}, "ground_state": {"method": "r²SCAN", "program": "our DFT code", "energy_above_hull_meV_per_atom": 97, "magnetic_order": "none"}, "notes_on_the_results": {"notes": ["The remaining notes are on the crystal's structure and ground state.", "Started from a learned potential's guess instead, DFT relaxes the crystal into another form, with space group C2/m and 21.96 Å³ per atom, which is 8 meV per atom lower.", "The crystal lies 97 meV per atom above another structure of this formula, one from Alexandria in space group C2/m."]}, "run_times": {"this_property": ["Our DFT code, r²SCAN single point with Bader charges (9 atoms, 480 k-points): 26 s on 16 vCPUs (Intel Xeon)."]}}